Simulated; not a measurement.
{"formula": "Ba6SrIr", "space_group": "C2/c", "property": "magnetic moments under pressure", "method": {"name": "r²SCAN, from cells of slightly less and more volume with the shape and atoms relaxed, at 0 K", "program": "dft", "known_error": "In our tests of r²SCAN on three strongly magnetic metals, the net moment's fall with pressure was within 12% of the measured one in two of them, but three times too small in YFe₂, and in 29 crystals whose d ln m/d ln V was 1 or more, another meta-GGA found no magnetic order in half, and typically differed by a factor of two in the rest."}, "notes": ["The values leave out spin–orbit coupling.", "The remaining notes are on the crystal's structure and ground state.", "r²SCAN can give a metal moments that are too large, or that the real one lacks, and can choose the wrong order."], "caution": "The crystal's structure or ground state is in some doubt; see the notes after the results.", "values": {"log_moment_slope_with_log_volume": -0.72, "hydrostatic_bulk_modulus_GPa": 9.3}, "structure": {"cell": {"a": 15.558, "b": 7.872, "c": 15.459, "beta": 101.79}, "sites": [["Ba", "8f", 0.0807, 0.0967, 0.8956], ["Ba", "8f", 0.1474, 0.4371, 0.534], ["Ba", "8f", 0.2162, 0.0891, 0.1684], ["Sr", "4e", 0, 0.4076, 0.25], ["Ir", "4c", 0.25, 0.25, 0]], "relaxed_in": "r²SCAN", "starting_structure": "a calculated one from the Alexandria database"}, "ground_state": {"method": "r²SCAN", "program": "dft", "energy_above_hull_meV_per_atom": 0, "magnetic_order": "ferromagnetic", "kind_of_order_is_decided_in_this_method": false}, "notes_on_the_results": {"notes": ["With 2% less and more volume (steps of 0.02 in ln V), and the shape and atoms relaxed, in the same magnetic order, the pressure changes by +0.19 and −0.18 GPa, which is a bulk modulus of 9.3 GPa. Each 1% of volume changes a by 0.30%, b by 0.35% and c by 0.35%, and the angles too.", "The integral of the spin density's size, which is 0.39 μB per atom, changes by +1.35% when squeezed and by −1.53% when stretched, so d ln m/d ln V is −0.72. The net moment changes by +0.054 and −0.064 μB per formula unit.", "The remaining notes are on the crystal's structure and ground state.", "The magnetic order is undecided, since a rougher run with opposed spins, which are slight within the atomic spheres, ended near or below parallel spins and wasn't followed up."]}, "run_times": {"this_property": ["r²SCAN relaxation in a fixed cell, 7 runs (16 atoms, 120 k-points, spin-polarised): from 2.1 min (1 step) to 5.5 min (3 steps) on 16 vCPUs, summing to 23 min."]}}